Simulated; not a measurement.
{"formula": "ErPdBi", "space_group": "F-43m", "property": "the elastic constants, and the bulk, shear and Young's moduli", "method": {"name": "small strains, starting from the crystal as relaxed in rev-vdW-DF2", "program": "VASP 6.6.1", "run_in": "rev-vdW-DF2", "as_run": ["VASP strained the relaxed crystal, in rev-vdW-DF2."], "in_general": "The cell is strained slightly along each independent direction, its atoms are relaxed, and the elastic constants are read from the stresses, in the ground state's own method and magnetic order. The moduli are Hill's means for a dense polycrystal at 0 K. They say how a perfect crystal gives at first, and nothing of when it yields or breaks. Our DFT code, VASP or ABINIT gives the forces and stresses, and our own scripts fit the constants to them. Outside our DFT code they also relax the atoms, and they correct VASP's stress for its cutoff.", "caveats": ["Our PAW files hold the 4f electrons of Er in the core, as those of a trivalent ion, so its 4f moments and levels are left out unless a method treats that shell by name."]}, "notes": ["VASP strained the relaxed crystal, in rev-vdW-DF2."], "values": {"bulk_modulus_in_GPa": 87, "shear_modulus_in_GPa": 39, "Young's_modulus_in_GPa": 102}, "structure": {"cell": {"a": 6.639}, "sites": [["Er", "4a", 0, 0, 0], ["Pd", "4c", 0.25, 0.25, 0.25], ["Bi", "4b", 0.5, 0.5, 0.5]], "relaxed_in": "rev-vdW-DF2", "starting_structure": "a calculated one from the Materials Project"}, "notes_on_the_results": {"notes": ["Elastic constants in GPa (atoms relaxed under strains of about 2%): C₁₁ = 136, C₁₂ = 62.7, C₄₄ = 41.1.", "A polycrystal, by Hill's mean: bulk modulus 87.0 GPa, shear modulus 39.2 GPa, Young's modulus 102 GPa, Poisson's ratio 0.30."]}, "run_times": {"this_calculation": ["The learned potential PET-OMat, finite-difference Hessian to precondition DFT's relaxation, 2 runs (3 atoms): 11 to 12 s each on 4 vCPUs (AMD EPYC).", "VASP, rev-vdW-DF2 relaxation in a fixed cell for the elastic constants, 2 runs (3 atoms, 16×16×16 k-mesh): 5.2 min (2 steps) and 8.2 min (3 steps) on 16 vCPUs (AMD EPYC).", "Together these used 3.6 vCPU-hours."]}}